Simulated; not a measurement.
{"formula": "La2Pd2Sn", "space_group": "Immm", "property": "Bader charges", "method": {"name": "r²SCAN, with Bader's analysis of the density", "program": "our DFT code", "known_error": "In our tests on over 100 crystals, our DFT code's and VASP's mean charges of an element differed by 0.01 e in the median, and by about 0.3 e at most, in perchlorates, where our DFT code's match a calculation with all the electrons."}, "notes": ["A Bader charge is not an oxidation state: in a salt it's usually smaller, and in an alloy it also counts how the atoms share the space.", "Our own script averages the atoms' charges, and gives any maximum of the density on a bond between two like atoms of a non-metal or metalloid to those atoms.", "Electrons between the atoms, as in an electride, count as an atom's unless the density has a maximum there.", "The values leave out spin–orbit coupling."], "structure": {"cell": {"a": 4.738, "b": 6.019, "c": 8.574}, "sites": [["La", "4i", 0, 0, 0.2959], ["Pd", "4g", 0, 0.2728, 0], ["Sn", "2b", 0, 0.5, 0.5]], "relaxed_in": "r²SCAN", "starting_structure": "a calculated one from the Alexandria database"}, "values": {"mean_charges_e": {"La": 1.42, "Pd": -1.03, "Sn": -0.8}, "mean_basin_volumes_Å3": {"La": 22.8, "Pd": 23.6, "Sn": 29.6}}, "ground_state": {"method": "r²SCAN", "program": "our DFT code", "energy_above_hull_meV_per_atom": 0, "magnetic_order": "none"}, "run_times": {"this_property": ["Our DFT code, r²SCAN single point with Bader charges (5 atoms, 768 k-points): 22 s on 4 vCPUs (AMD EPYC)."]}}